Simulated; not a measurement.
{"formula": "RbLiTiTe3", "space_group": "P2_1/m", "property": "electric field gradients and quadrupole couplings", "method": {"name": "r²SCAN+rVV10", "program": "dft", "known_error": "In our tests on 74 crystals, 83 quadrupole couplings of various elements lay typically 10% from the measured ones, and within 25% four times in five, though small ones can be far off."}, "notes": ["The gradients are for atoms at rest. Vzz is the tensor's principal value of largest size. A coupling is the size of eQVzz/h, for the isotope's tabulated quadrupole moment Q (Stone, IAEA, INDC(NDS)-0833, 2021). A site's number counts its element's sites in the structure's order.", "Spin–orbit coupling is left out, which can move the gradients at and beside Te. In our tests it moved some heavy elements' by next to nothing, and Bi's in Bi₂Se₃ by over half.", "The remaining notes are on the crystal's structure and ground state.", "With spin–orbit coupling a gap in r²SCAN+rVV10 is usually too narrow, so it needn't be nearer the real one than the gap without."], "caution": "The crystal's structure or ground state is in some doubt; see the notes after the results.", "values": {"sites": {"Rb": {"Vzz_1e21_V_per_m2": -2.12, "asymmetry": 0.47, "isotope": "87Rb", "quadrupole_coupling_size_MHz": 6.83, "highest_NQR_line_MHz": 3.54}, "Li": {"Vzz_1e21_V_per_m2": -0.025, "asymmetry": 0.11, "isotope": "7Li", "quadrupole_coupling_size_MHz": 0.024, "highest_NQR_line_MHz": 0.012}, "Ti": {"Vzz_1e21_V_per_m2": -1.81, "asymmetry": 0.21, "Vzz_axis": "along c (towards a neighbouring Te)", "isotope": "49Ti", "quadrupole_coupling_size_MHz": 10.8, "highest_NQR_line_MHz": 2.31}, "Te1": {"Vzz_1e21_V_per_m2": 5.87, "asymmetry": 0.49}, "Te2": {"Vzz_1e21_V_per_m2": -9.36, "asymmetry": 0.45}, "Te3": {"Vzz_1e21_V_per_m2": 6.31, "asymmetry": 0.2}}}, "structure": {"cell": {"a": 8.87, "b": 4.115, "c": 10.745, "beta": 111.78}, "sites": [["Rb", "2e", 0.2642, 0.25, 0.2922], ["Li", "2e", 0.0718, 0.25, 0.6048], ["Ti", "2e", 0.6934, 0.25, 0.1594], ["Te", "2e", 0.1039, 0.25, 0.8643], ["Te", "2e", 0.5403, 0.25, 0.8768], ["Te", "2e", 0.7463, 0.25, 0.4254]], "relaxed_in": "r²SCAN+rVV10", "starting_structure": "a calculated one from the Alexandria database"}, "ground_state": {"method": "r²SCAN+rVV10", "program": "dft", "energy_above_hull_meV_per_atom": 41, "magnetic_order": "none"}, "notes_on_the_results": {"notes": ["The remaining notes are on the crystal's structure and ground state.", "In r²SCAN+rVV10, a gap as narrow as this crystal's is often half the real one, or less.", "Spin–orbit coupling takes the ground state's density of states at the Fermi level from 0.00 to 0.04 per eV per atom."]}, "run_times": {"this_property": ["r²SCAN+rVV10 single point with electric field gradients (12 atoms, 120 k-points): 25 s on 16 vCPUs (Intel Xeon)."]}}